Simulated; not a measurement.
{"formula": "RuP2", "space_group": "Pnnm", "property": "relaxed structure and ground state", "method": {"name": "MS2", "program": "VASP 6.6.1", "in_general": "The crystal is relaxed with density functional theory in VASP, a plane-wave PAW code, using MS2, a meta-GGA functional, with spin. DFT starts from a learned potential's guess (PET-MAD or PET-OMat) where that lies near the starting structure, and from the starting structure too where the guess goes far. A few collinear magnetic orders are tried wherever a moment survives, and the relaxation keeps the starting symmetry unless such an order lowers it. All this is at 0 K, for perfectly ordered crystals, without zero-point energy, spin–orbit coupling, a Hubbard U or long-range dispersion forces. VASP gives the energies, forces and stresses, and our own optimiser moves the atoms and the cell, with the stress corrected for the finite cutoff. In our tests, runs on one structure settled in states up to 0.17 eV per atom apart, and volumes were up to 8% too small."}, "structure": {"cell": {"a": 5.109, "b": 5.915, "c": 2.87}, "sites": [["Ru", "2a", 0, 0, 0], ["P", "4g", 0.16, 0.3746, 0]], "relaxed_in": "MS2", "starting_structure": "a measured one from the Crystallography Open Database", "before_relaxation": {"space_group": "Pnnm", "cell": {"a": 5.117, "b": 5.892, "c": 2.871}, "sites": [["Ru", "2a", 0, 0, 0], ["P", "4g", 0.1617, 0.3727, 0]]}}, "values": {"volume_Å3_per_atom": 14.46, "density_g_per_cm3": 6.24, "formation_energy_eV_per_atom": -0.614, "band_gap_eV": 0.74, "least_direct_gap_eV": 1.25, "magnetic_order": "none"}, "measured": ["Measured at an unlisted temperature: a = 5.117 Å, b = 5.892 Å and c = 2.871 Å (Acta Chemica Scandinavica A 31, 253, 1977; COD 9009913). The relaxed volume is 0.2% larger. In the measured cell, the relaxed fractional coordinates put every atom within 0.02 Å of its measured place."], "notes_on_the_results": {"notes": ["Relaxed RuP₂: space group Pnnm, 6 atoms in the primitive cell, 14.46 Å³ per atom, 6.24 g/cm³", "Neighbours: Ru has 6 P (2 at 2.36 and 4 at 2.37 Å) and 2 Ru at 2.87 Å [RuP₆ octahedron, angles 74 to 106°]. P has 1 P at 2.21 Å and 3 Ru (1 at 2.36 and 2 at 2.37 Å).", "Formation energy: −0.614 eV per atom, from hcp Ru (space group P6_3/mmc) and black P (space group Cmce; measured enthalpies usually start from red P or else from white P, which lies higher).", "Magnetism: no moments survive from a start with parallel spins.", "Band gap (MS2): 0.74 eV, indirect, from a point near k = (0.49, 0.5, 0.14) to a point near k = (0, 0, 0.22). The least direct gap is 1.25 eV, at a point near k = (0, 0.25, 0.24). Here k is in the reciprocal axes of the conventional cell."]}, "run_times": {"this_calculation": ["VASP, MS2 single point, 3 runs (6 atoms): from 42 s (240 k-points) to 51 s (256 k-points) on 4 vCPUs, summing to 2.4 min.", "The learned potential PET-OMat, finite-difference Hessian to precondition DFT's relaxation (6 atoms): 11 s on 4 vCPUs (AMD EPYC).", "VASP, MS2 relaxation (6 atoms, 108 k-points, 4 steps): 1.8 min on 4 vCPUs (Intel Xeon).", "VASP, MS2 single point with band energies (6 atoms, 240 k-points, bands at 315 k-points): 8.5 min on 4 vCPUs (AMD EPYC).", "Together these used 51 vCPU-minutes."]}}